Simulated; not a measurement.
{"formula": "P2Te4O13", "space_group": "P2_1/c", "property": "band gap", "method": {"name": "HSE06, without phonons or spin–orbit coupling, but for the values that name the coupling", "program": "dft", "known_error": "In our tests on crystals other than halides to which it gave 4 to 6 eV, HSE06 missed 14 measured band gaps by 0.4 eV on average, nearly always too narrow, and 28 edges of absorption by as much, either way."}, "notes": ["The change that spin–orbit coupling makes to the gap is from HSE06 made self-consistent with it.", "Coordinates of k are in the reciprocal axes of the conventional cell."], "structure": {"cell": {"a": 11.198, "b": 4.645, "c": 22.442, "beta": 117.17}, "sites": [["P", "4e", 0.1365, 0.2425, 0.4426], ["P", "4e", 0.3025, 0.2184, 0.1775], ["Te", "4e", 0.0091, 0.6916, 0.8106], ["Te", "4e", 0.1821, 0.737, 0.5598], ["Te", "4e", 0.3491, 0.7009, 0.925], ["Te", "4e", 0.4778, 0.1979, 0.8491], ["O", "4e", 0.0113, 0.0642, 0.3982], ["O", "4e", 0.0414, 0.6677, 0.2346], ["O", "4e", 0.1057, 0.1291, 0.9982], ["O", "4e", 0.1653, 0.0208, 0.9042], ["O", "4e", 0.182, 0.0141, 0.1292], ["O", "4e", 0.194, 0.5615, 0.8473], ["O", "4e", 0.2585, 0.0398, 0.4794], ["O", "4e", 0.2702, 0.1856, 0.7322], ["O", "4e", 0.3073, 0.0259, 0.6334], ["O", "4e", 0.3505, 0.5921, 0.5721], ["O", "4e", 0.4036, 0.6558, 0.3555], ["O", "4e", 0.4349, 0.0536, 0.203], ["O", "4e", 0.4353, 0.1551, 0.4246]], "relaxed_in": "r²SCAN+rVV10", "starting_structure": "a measured one from the Crystallography Open Database"}, "values": {"band_gap_eV": 4.51, "gap_type": "direct", "valence_top_at": "zone-boundary point k = (0.5, 0, 0)", "conduction_bottom_at": "zone-boundary point k = (0.5, 0, 0)", "least_direct_gap_eV": 4.51, "band_gap_with_spin_orbit_eV": 4.43, "least_direct_gap_with_spin_orbit_eV": 4.43}, "ground_state": {"method": "r²SCAN+rVV10", "program": "dft", "energy_above_hull_meV_per_atom": 0, "band_gap_eV": 3.67, "band_gap_with_spin_orbit_eV": 3.59, "magnetic_order": "none"}, "run_times": {"this_property": ["HSE06 single point with band energies, 2 runs (76 atoms, 6 k-points): 1.9 min (bands at 1 k-point) and 2.3 min (bands at 6 k-points) on 32 vCPUs (Intel Xeon).", "HSE06+SOC single point with band energies (76 atoms, 6 k-points, bands at 1 k-point): 3.5 min on 32 vCPUs (AMD EPYC).", "Together these used 4.1 vCPU-hours."]}}